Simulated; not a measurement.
{"formula": "Sr2NiRhO6", "space_group": "P2_1/c", "property": "relaxed structure and formation energy", "method": {"name": "r²SCAN+U (U = 2.4 eV on Ni)", "program": "dft", "known_error": "On oxides and halides with a U in our tests, it missed measured formation enthalpies by 0.03 eV per atom and volumes by 1% on average. Its competing phases and elements may have used one too. Put on one zero, their energies agreed within 0.13 meV per atom in nine of ten, but about one magnetic run in fifty ended in another state."}, "notes": ["A learned potential took the relaxation's first steps, and DFT finished it. No distortion of lower symmetry was looked for, except any that an order of spins or orbitals brings, so the crystal may be unstable against one.", "The hull is built from a list of measured and predicted phases of these elements, in the same method. Most of those were relaxed by a learned potential and then loosely by DFT, which in a few left the potential's cell as it was.", "The energies of the metals with a U, and of O₂, F₂ and Cl₂, each have a shift that is fitted to measured formation enthalpies.", "A label such as O1 counts that element's sites, in the structure's order.", "The formation energy is relative to fcc Sr (ferromagnetic in r²SCAN, unlike the real metal; the moments lower that metal by about 8 meV per Sr atom), Ni's fitted energy, fcc Rh and O₂'s fitted energy.", "Our list of phases has no other structure of this formula, so none was compared.", "Its gap is called direct or indirect in the zone of the magnetic cell, which is twice as large as the crystal's primitive cell and folds its bands.", "The calculation leaves out spin–orbit coupling, which is strong on Rh, and can change or remove the moments, and with them the order and any gap.", "r²SCAN+U can choose the wrong magnetic order, or give one to a crystal that really has none."], "caution": "Some of these results are doubtful; see the notes after them.", "values": {"formation_energy_eV_per_atom": -1.908, "energy_above_hull_meV_per_atom": 0, "band_gap_eV": 0.61, "gap_is_direct": false, "least_direct_gap_eV": 0.66, "density_g_per_cm3": 5.98, "volume_Å3_per_atom": 12.02, "magnetic_order": "antiferromagnetic", "kind_of_order_is_decided_in_this_method": true, "net_moment_μB_per_formula_unit": 0.0, "dimensions_of_bonding": 3, "is_polar": false, "nearest_neighbours_Å": {"Rh–O": 1.93, "Ni–O": 2.03, "Sr–O": 2.54}, "neighbours": {"Sr": "12 O at 2.54 to 3.11 Å [SrO₁₂ cuboctahedron]", "Ni": "6 O at 2.03 Å [NiO₆ octahedron]", "Rh": "6 O at 1.93 Å [RhO₆ octahedron]", "O1": "1 Rh at 1.93 Å, 1 Ni at 2.03 Å (Rh–O–Ni 165°) and 4 Sr at 2.54 to 3.02 Å", "O2": "1 Rh at 1.93 Å, 1 Ni at 2.03 Å (Rh–O–Ni 164°) and 4 Sr (3 at 2.54 to 2.75 and 1 at 3.10 Å)", "O3": "1 Rh at 1.93 Å, 1 Ni at 2.03 Å (Rh–O–Ni 164°) and 4 Sr (3 at 2.54 to 2.74 and 1 at 3.11 Å)"}, "shortest_distances_of_other_pairs_Å": {"Sr–Ni": 3.3, "Sr–Rh": 3.31, "Sr–Sr": 3.9, "Ni–Rh": 3.92}, "lowest_mixture_of_other_formulas": [{"formula": "SrNiO3", "space_group": "Pnma", "share_of_atoms": 0.5, "formation_energy_eV_per_atom": -1.87, "structure_is_from": "our own calculations"}, {"formula": "SrRhO3", "space_group": "Cmcm", "share_of_atoms": 0.5, "formation_energy_eV_per_atom": -1.942, "structure_is_by_analogy": true}], "energy_above_that_mixture_meV_per_atom": -2}, "structure": {"cell": {"a": 5.553, "b": 5.524, "c": 9.6, "beta": 125.27}, "sites": [["Sr", "4e", 0.2522, 0.0183, 0.7498], ["Ni", "2a", 0, 0, 0], ["Rh", "2d", 0.5, 0, 0.5], ["O", "4e", 0.2106, 0.0028, 0.2565], ["O", "4e", 0.2566, 0.7187, 0.0247], ["O", "4e", 0.3067, 0.2298, 0.0238]], "relaxed_in": "r²SCAN+U (U = 2.4 eV on Ni)", "before_relaxation": {"source": "a calculated one from the Alexandria database", "space_group": "P2_1/c", "cell": {"a": 5.631, "b": 5.615, "c": 9.725, "beta": 125.29}, "sites": [["Sr", "4e", 0.2536, 0.0259, 0.7496], ["Ni", "2a", 0, 0, 0], ["Rh", "2d", 0.5, 0, 0.5], ["O", "4e", 0.2, 0.0059, 0.2563], ["O", "4e", 0.2572, 0.7149, 0.0294], ["O", "4e", 0.3158, 0.226, 0.0293]]}}, "notes_on_the_results": {"notes": ["Through its 12 O, Sr shares faces with 6 Sr, 4 Ni and 4 Rh, and corners with 12 Sr. Through its 6 O, Ni shares faces with 8 Sr, and corners with 6 Rh. Through its 6 O, Rh shares faces with 8 Sr, and corners with 6 Ni.", "In its magnetic order, a distortion shifts atoms by up to 0.02 Å, which is averaged out in the structure that is given.", "Occupations of the d shells' natural orbitals, out of 1 for each spin, with U = 2.4 eV on Ni: Ni, majority 1.00 × 2, 0.99, 0.97 × 2 and minority 0.98 × 3, 0.16 × 2.", "The crystal has moments on Rh, which has no U, and in our tests on such compounds the gap in r²SCAN+U was typically a third of HSE06's."]}, "run_times": {"relaxation_and_ground_state": ["The learned potential PET-OMat, first guess at the structure, which DFT may not use (20 atoms): 8 s on 4 vCPUs (Intel Xeon).", "r²SCAN+U single point, 2 runs (20 atoms): 16 s (72 k-points, light settings) and 24 s (36 k-points, spin-polarised) on 4 vCPUs (AMD EPYC).", "r²SCAN+U single point, 30 runs (spin-polarised): from 11 s (20 atoms, 96 k-points, light settings) to 2.3 min (40 atoms, 96 k-points) on 16 vCPUs (AMD EPYC), summing to 24 min.", "r²SCAN+U relaxation, 11 runs: from 17 s (20 atoms, 72 k-points, spin-polarised, 5 steps) to 3.2 min (40 atoms, 48 k-points, spin-polarised, 8 steps) on 16 vCPUs (AMD EPYC), summing to 13 min.", "r²SCAN+U single point with band energies, 3 runs (40 atoms, 96 k-points, spin-polarised): from 1.9 min (bands at 37 k-points) to 3.8 min (bands at 99 k-points) on 16 vCPUs (AMD EPYC), summing to 7.8 min.", "Together these used 12 vCPU-hours."]}}